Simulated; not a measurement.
{"formula": "Yb2MgSi2", "space_group": "P4/mbm", "property": "electric field gradients and quadrupole couplings", "method": {"name": "r²SCAN", "program": "dft", "known_error": "In our tests on 74 crystals, none a known magnet or with a U, 83 quadrupole couplings lay typically 10% from the measured ones, but small ones can be far off, and in four salts with nearly degenerate d orbitals Fe's Mössbauer splittings were mostly 1.6 to 3 times too large."}, "notes": ["The gradients are for atoms at rest. Vzz is the tensor's principal value of largest size. A coupling is the size of eQVzz/h, for the isotope's tabulated quadrupole moment Q (Stone, IAEA, INDC(NDS)-0833, 2021).", "Spin–orbit coupling is left out, which can move the gradients at and beside Yb. In our tests it moved some heavy elements' by next to nothing, and Bi's in Bi₂Se₃ by over half.", "The gradients are those of the magnetic state, whose order, uneven filling of the orbitals or slight distortion can give a site a gradient or an asymmetry that the structure's symmetry forbids. Where it makes a site's atoms differ, the largest is given. An NQR line leaves out the hyperfine field of that order, which would split it.", "The remaining notes are on the crystal's structure and ground state.", "r²SCAN binds trivalent Yb too weakly, by about 0.6 eV for each Yb atom beyond its usual error, and divalent YbCl₂ by 0.4, in our tests against measurement. It also puts Yb's filled 4f levels too high, which narrows the gap of a compound of divalent Yb or closes it."], "caution": "Some of these results are doubtful; see the notes after them.", "structure": {"cell": {"a": 7.148, "c": 4.251}, "sites": [["Yb", "4g", 0.1761, 0.6761, 0], ["Mg", "2b", 0, 0, 0.5], ["Si", "4h", 0.383, 0.883, 0.5]], "relaxed_in": "r²SCAN", "starting_structure": "a calculated one from the Materials Project"}, "values": {"sites": {"Yb": {"Vzz_1e21_V_per_m2": null}, "Mg": {"Vzz_1e21_V_per_m2": 0.15, "asymmetry": 0.01, "Vzz_axis": "along c", "isotope": "25Mg", "quadrupole_coupling_size_MHz": 0.735, "highest_NQR_line_MHz": 0.22}, "Si": {"Vzz_1e21_V_per_m2": -2.64, "asymmetry": 0.11}}}, "ground_state": {"method": "r²SCAN", "program": "dft", "energy_above_hull_meV_per_atom": 17, "magnetic_order": "antiferromagnetic"}, "notes_on_the_results": {"notes": ["In 10²¹ V/m², Vzz comes out as −8.15 (asymmetry 0.80) at Yb. That isn't given as a value, since the f shell may be partly filled, and this calculation can't be relied on for which of its orbitals are filled.", "At Si, a coarser mesh of k-points may change the gradient by up to a quarter, or by 0.04 × 10²¹ V/m² where it is small.", "Where the asymmetry is near 1, Vzz's sign and axis say little.", "The remaining notes are on the crystal's structure and ground state.", "DFT often gives a metal weak moments that the real one lacks, so this one's may not be real.", "Spin–orbit coupling takes the ground state's density of states at the Fermi level from 1.47 to 2.13 per eV per atom. So large a change may come from a sharp peak, and is then unreliable.", "Spin–orbit coupling takes the ground state's largest spin moment from 0.32 to 0.21 μB."]}, "run_times": {"this_property": ["r²SCAN single point with electric field gradients, 2 runs (10 atoms, spin-polarised): 5.6 min (882 k-points) and 7.8 min (1,792 k-points) on 16 vCPUs (AMD EPYC)."]}}